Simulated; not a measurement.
{"formula": "BaLa2PtO5", "space_group": "P4/mbm", "property": "electric field gradients and quadrupole couplings", "method": {"name": "r²SCAN", "program": "dft", "known_error": "In our tests on 74 crystals, 83 quadrupole couplings of various elements lay typically 10% from the measured ones, and within 25% four times in five, though small ones can be far off."}, "notes": ["The gradients are for atoms at rest. Vzz is the tensor's principal value of largest size. A coupling is the size of eQVzz/h, for the isotope's tabulated quadrupole moment Q (Stone, IAEA, INDC(NDS)-0833, 2021). A site's number counts its element's sites in the structure's order.", "Spin–orbit coupling is left out, which can move the gradients at and beside Pt. In our tests it moved some heavy elements' by next to nothing, and Bi's in Bi₂Se₃ by over half.", "The remaining notes are on the crystal's structure and ground state.", "In our tests on compounds of Rh, Ir, Pd, Pt or Au with oxygen or a halogen, the gap in r²SCAN was typically 30 to 50% narrower than HSE06's, which may itself be too wide.", "With spin–orbit coupling a gap in r²SCAN is usually too narrow, so it needn't be nearer the real one than the gap without."], "values": {"sites": {"Ba": {"Vzz_1e21_V_per_m2": -4.58, "asymmetry": 0.0, "isotope": "137Ba", "quadrupole_coupling_size_MHz": 26.1, "highest_NQR_line_MHz": 13.1}, "La": {"Vzz_1e21_V_per_m2": 8.5, "asymmetry": 0.3, "Vzz_axis": "along c", "isotope": "139La", "quadrupole_coupling_size_MHz": 42.3, "highest_NQR_line_MHz": 8.99}, "Pt": {"Vzz_1e21_V_per_m2": null}, "O1": {"Vzz_1e21_V_per_m2": 0.52, "asymmetry": 0.0, "isotope": "17O", "quadrupole_coupling_size_MHz": 0.324, "highest_NQR_line_MHz": 0.097}, "O2": {"Vzz_1e21_V_per_m2": 7.93, "asymmetry": 0.03, "isotope": "17O", "quadrupole_coupling_size_MHz": 4.91, "highest_NQR_line_MHz": 1.47}}}, "structure": {"cell": {"a": 6.908, "c": 5.945}, "sites": [["Ba", "2a", 0, 0, 0], ["La", "4h", 0.1753, 0.6753, 0.5], ["Pt", "2d", 0, 0.5, 0], ["O", "2b", 0, 0, 0.5], ["O", "8k", 0.3586, 0.8586, 0.2465]], "relaxed_in": "r²SCAN", "starting_structure": "a measured one from the Crystallography Open Database"}, "ground_state": {"method": "r²SCAN", "program": "dft", "energy_above_hull_meV_per_atom": 0, "magnetic_order": "none"}, "notes_on_the_results": {"notes": ["In 10²¹ V/m², Vzz comes out as +17.5 (asymmetry 0.26) at Pt. That isn't given as a value, since it's what is left of large parts that cancel, on which our codes have disagreed."]}, "run_times": {"this_property": ["r²SCAN single point with electric field gradients (18 atoms, 128 k-points): 10 s on 4 vCPUs (AMD EPYC)."]}}